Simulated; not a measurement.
{"formula": "Bi2GaAlO6", "space_group": "P2_1/c", "property": "effective masses", "method": {"name": "r²SCAN without spin–orbit coupling or phonons, as the bare bands' conductivity masses, averaged over each edge's carriers at 300 K", "program": "The DFT code and BoltzTraP2 26.3.1", "known_error": "Without spin–orbit coupling, masses in compounds of Tl, Pb, Bi, Po or At can be far off, and in our tests on two lead chalcogenides were about four times the measured ones or more."}, "notes": ["A carrier's mass is the harmonic mean over directions.", "The distance to the next band is the least at one k-point, among the states within 0.1 eV of the edge.", "Spin–orbit coupling on its heavy atoms can change the masses markedly.", "Coordinates of k are in the reciprocal axes of the conventional cell.", "The remaining notes are on the crystal's structure and ground state.", "With spin–orbit coupling a gap in r²SCAN is usually too narrow, so it needn't be nearer the real one than the gap without."], "structure": {"cell": {"a": 5.373, "b": 5.473, "c": 9.345, "beta": 125.06}, "sites": [["Bi", "4e", 0.2438, 0.0435, 0.7502], ["Ga", "2a", 0, 0, 0], ["Al", "2d", 0.5, 0, 0.5], ["O", "4e", 0.1768, 0.2065, 0.4625], ["O", "4e", 0.2575, 0.7152, 0.4619], ["O", "4e", 0.3297, 0.0191, 0.2547]], "relaxed_in": "r²SCAN", "starting_structure": "a calculated one from the Alexandria database"}, "values": {"electron_mass_mₑ": 0.59, "electron_masses_by_direction_mₑ": {"at 3° from the normal to the ab plane": 0.38, "along b": 0.62, "at 3° from a": 1.2}, "electron_density_of_states_mass_mₑ": 0.65, "effective_density_of_conduction_states_at_300_K_per_cm3": 1.3e+19, "conduction_bottom_at": "Γ", "distance_to_the_next_conduction_band_eV": 1.39, "hole_mass_mₑ": 1.5, "hole_masses_by_direction_mₑ": {"at 2° from the normal to the ab plane": 1.1, "along b": 1.2, "at 2° from a": 4.2}, "hole_density_of_states_mass_mₑ": 3.7, "effective_density_of_valence_states_at_300_K_per_cm3": 1.8e+20, "valence_top_at": "near k = (0.07, 0.4, −0.07)", "distance_to_the_next_valence_band_eV": 0.0}, "ground_state": {"method": "r²SCAN", "program": "dft", "energy_above_hull_meV_per_atom": 80, "magnetic_order": "none"}, "notes_on_the_results": {"notes": ["The remaining notes are on the crystal's structure and ground state.", "Without spin–orbit coupling, a wide gap in r²SCAN of an oxide of Bi is typically within about 10% of the measured edge of absorption."]}, "run_times": {"this_property": ["r²SCAN single point with band energies, 6 runs (20 atoms, 36 k-points): from 8 s (bands at 58 k-points) to 22 s (bands at 287 k-points) on 16 vCPUs, summing to 87 s.", "r²SCAN single point with band energies (20 atoms, 36 k-points, bands at 1 k-point): 11 s on 4 vCPUs (AMD EPYC).", "BoltzTraP2, band interpolation and Boltzmann transport (20 atoms, 4 bands, 635 irreducible k-points): 28 s on 4 vCPUs (AMD EPYC).", "Together these used 26 vCPU-minutes."]}}